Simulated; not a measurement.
{"material": "amorphous Y₆₂Hf₁₆La₁₃Si₉ oxide", "family": "amorphous high-κ oxides", "design": {"base": "Y", "second": "Si", "second_percent": 9, "third": "La", "third_percent": 13, "fourth": "Hf", "fourth_percent": 16, "nitrogen": 0}, "nominal_atomic_percent": {"Hf": 6.1, "La": 4.95, "O": 61.9, "Si": 3.43, "Y": 23.62}, "method": "One cell of this glass, which learned potentials quenched from the melt and DFT then relaxed. One cell's values scatter about the glass's. Springs kept the hot anions from pairing. So fast a quench leaves more disorder than a real glass has, and the composition may really crystallise or unmix. VASP then calculated the cells in r²SCAN+rVV10 at one k-point, without spin. A cell counts as relaxed if no force is over 0.15 eV/Å. A learned potential proposes how the ions follow a strain or a field, and directions in which it slides are pinned. That can leave one cell's modulus a fifth too high. The moduli are Voigt's averages, an upper bound. Neighbours are counted within 1.32 times the cation's usual distance to its three nearest anions, and their means are over the cations. The mean bond length averages each kind of bond's median. The formation energy is from the elements' crystals and molecules, whose runs had their own cutoff and k-meshes, with no correction. The electrons' responses are plain r²SCAN's. The spectrum is of independent electrons on a finer mesh, with the empty bands raised by HSE06's shift. Tauc's line is fitted where α is 30,000 to 200,000 per cm, and no gap is given where it ends well below the cells' lowest transitions. The index is at 633 nm, from ε∞ in a finite field, with that spectrum's dispersion.", "check_against_measurements": {"summary": "Against measurements on dense films and bulk glasses of oxides and oxynitrides, this method's mean error, and its root-mean-square error in a change, were: density 1% low and 5% (45 cases); Young's modulus 18% low and 21% (29 cases); index 1% high and 3% (34 cases); dielectric constant κ 3% low and 37% (76 cases); Tauc gap 13% low and 23% (31 cases, and 1 with no value). Over amorphous materials of all sorts, they were 1% high and 2% for 50 bond lengths, and 1% high and 13% for 53 coordination numbers. No formation energy or thermal conductivity was compared.", "properties": {"density": {"bar": "met", "least_change_taken_as_resolved": "12%"}, "Young's modulus": {"bar": "missed, with an error in a change of 21% (23% among films), against a bar of 11% and 64% for predicting no change", "least_change_taken_as_resolved": "26%"}, "refractive index": {"bar": "missed, with an error in a change of 4.1% among films, against a bar of 3.5% and 19% for predicting no change", "least_change_taken_as_resolved": "7%"}, "dielectric constant κ": {"bar": "missed, with an error in a change of 37% (45% among films), against a bar of 15% and 90% for predicting no change", "least_change_taken_as_resolved": "57%"}, "Tauc gap": {"bar": "missed, with an error in a change of 23%, against a bar of 9% and 39% for predicting no change", "least_change_taken_as_resolved": "26%"}, "mean bond length": {"bar": "missed, with an error in a change of 2.7% among films, against a bar of 2% and 22% for predicting no change", "least_change_taken_as_resolved": "4%"}, "mean coordination number": {"bar": "missed, with an error in a change of 13% (15% among films), against a bar of 10% and 69% for predicting no change", "least_change_taken_as_resolved": "17%"}}}, "atoms_in_the_cell": {"Hf": 6, "La": 4, "O": 62, "Si": 4, "Y": 24}, "density_g_per_cm3": 5.719, "youngs_modulus_gpa": 105.476, "mean_coordination": 6.158, "mean_bond_length_angstrom": 2.249, "formation_energy_ev_per_atom": -3.736, "static_dielectric_constant": 18.407, "refractive_index": 1.962, "tauc_gap_ev": 5.601, "bulk_modulus_gpa": 97.376, "shear_modulus_gpa": 39.969, "electronic_dielectric_constant": 3.746, "hse06_gap_between_levels_at_gamma_ev": 5.455, "failures": [], "structure_from_the_learned_potential": {"cubic_cell_side_angstrom": 11.265, "positions_angstrom": {"Hf": [[3.292, 3.861, 1.987], [6.384, 1.523, 6.258], [3.151, 8.626, 4.032], [0.137, 10.431, 2.902], [8.34, 7.914, 8.272], [10.432, 5.462, 8.442]], "La": [[6.79, 3.39, 0.261], [2.226, 5.194, 5.349], [5.359, 9.564, 6.361], [2.346, 1.452, 0.057]], "O": [[10.576, 5.997, 1.248], [10.468, 0.437, 1.514], [0.592, 9.375, 1.219], [1.263, 3.327, 2.217], [8.875, 4.756, 9.903], [9.321, 7.31, 3.917], [6.825, 7.641, 1.377], [1.572, 0.44, 6.538], [7.245, 2.056, 8.086], [6.282, 3.559, 6.173], [1.068, 8.733, 3.629], [0.946, 2.973, 4.911], [5.199, 1.696, 4.524], [2.013, 1.984, 8.886], [4.406, 1.26, 9.666], [4.644, 7.322, 4.065], [10.292, 0.433, 7.209], [5.811, 4.555, 9.184], [9.194, 8.455, 6.505], [10.166, 0.074, 10.18], [8.639, 6.005, 7.307], [7.835, 1.127, 4.819], [3.68, 4.025, 3.993], [2.288, 7.679, 5.677], [7.173, 10.917, 7.012], [8.435, 9.638, 9.24], [2.594, 5.792, 1.582], [8.334, 4.686, 1.324], [2.763, 3.281, 6.7], [11.112, 10.072, 5.361], [3.665, 9.049, 7.887], [7.117, 10.653, 1.937], [9.943, 7.313, 9.419], [5.156, 9.852, 9.924], [5.247, 4.609, 1.827], [0.158, 2.187, 11.049], [2.047, 10.668, 10.26], [10.157, 2.838, 3.153], [0.439, 5.984, 3.967], [6.445, 7.635, 7.274], [9.176, 8.705, 0.587], [6.825, 0.471, 10.533], [4.508, 0.715, 6.828], [7.643, 5.138, 4.223], [3.925, 10.424, 4.302], [6.675, 2.228, 2.26], [7.142, 9.065, 4.714], [7.148, 7.393, 9.908], [0.452, 4.912, 9.886], [3.236, 8.429, 2.016], [8.927, 2.088, 0.291], [4.456, 11.159, 0.626], [0.685, 9.612, 7.895], [4.26, 7.113, 10.919], [3.629, 1.898, 2.174], [3.283, 3.688, 11.041], [10.13, 3.635, 7.679], [1.556, 7.803, 10.249], [0.402, 6.296, 7.055], [9.49, 10.417, 3.432], [1.022, 0.931, 3.414], [3.224, 5.768, 8.499]], "Si": [[0.483, 2.519, 3.403], [10.248, 1.14, 0.093], [5.246, 0.13, 10.458], [0.273, 10.712, 6.775]], "Y": [[8.596, 6.599, 0.112], [8.11, 8.834, 2.715], [1.992, 7.727, 7.928], [5.988, 3.73, 3.891], [2.928, 11.191, 8.321], [4.862, 6.808, 1.853], [10.957, 9.225, 10.433], [7.627, 6.963, 5.4], [7.605, 4.128, 7.911], [10.361, 4.036, 0.161], [8.449, 0.459, 8.776], [3.217, 9.106, 11.172], [7.19, 9.446, 11.08], [9.573, 5.159, 3.201], [5.243, 0.434, 2.654], [8.779, 10.47, 5.553], [0.941, 7.186, 2.032], [3.821, 3.351, 8.648], [2.382, 5.72, 10.59], [0.616, 2.436, 7.272], [5.248, 6.716, 9.017], [8.543, 1.148, 2.654], [11.09, 7.72, 5.31], [3.114, 1.636, 5.095]]}}, "structure_relaxed_by_dft": {"cubic_cell_side_angstrom": 11.22, "positions_angstrom": {"Hf": [[3.281, 3.824, 1.985], [6.331, 1.534, 6.247], [3.13, 8.575, 4.023], [0.143, 10.406, 2.901], [8.326, 7.895, 8.243], [10.375, 5.417, 8.416]], "La": [[6.746, 3.371, 0.226], [2.252, 5.204, 5.339], [5.331, 9.534, 6.352], [2.341, 1.422, 0.05]], "O": [[10.537, 5.974, 1.237], [10.453, 0.443, 1.505], [0.618, 9.353, 1.218], [1.231, 3.332, 2.167], [8.845, 4.739, 9.868], [9.285, 7.281, 3.903], [6.801, 7.596, 1.379], [1.555, 0.474, 6.494], [7.189, 2.071, 8.074], [6.145, 3.575, 6.201], [1.075, 8.699, 3.615], [0.928, 3.004, 4.879], [5.188, 1.677, 4.503], [2.029, 1.979, 8.835], [4.382, 1.247, 9.616], [4.571, 7.204, 4.081], [10.225, 0.432, 7.165], [5.789, 4.547, 9.186], [9.165, 8.452, 6.471], [10.143, 0.062, 10.122], [8.619, 5.993, 7.268], [7.803, 1.182, 4.803], [3.662, 3.956, 3.993], [2.263, 7.68, 5.688], [7.127, 10.9, 6.985], [8.399, 9.621, 9.196], [2.601, 5.752, 1.588], [8.304, 4.652, 1.338], [2.742, 3.289, 6.66], [11.067, 10.06, 5.294], [3.66, 8.963, 7.912], [7.081, 10.596, 1.911], [9.928, 7.28, 9.372], [5.166, 9.806, 9.88], [5.232, 4.572, 1.834], [0.174, 2.181, 10.965], [2.012, 10.598, 10.195], [10.098, 2.821, 3.116], [0.464, 5.974, 3.942], [6.425, 7.608, 7.24], [9.157, 8.673, 0.596], [6.805, 0.502, 10.505], [4.47, 0.742, 6.814], [7.629, 5.092, 4.248], [3.944, 10.345, 4.314], [6.614, 2.192, 2.229], [7.091, 9.045, 4.695], [7.13, 7.364, 9.863], [0.464, 4.861, 9.832], [3.246, 8.407, 2.006], [8.895, 2.071, 0.264], [4.42, 11.111, 0.617], [0.686, 9.575, 7.823], [4.247, 7.064, 10.882], [3.548, 1.842, 2.224], [3.32, 3.635, 11.033], [10.039, 3.596, 7.633], [1.554, 7.731, 10.252], [0.405, 6.239, 7.022], [9.438, 10.395, 3.404], [1.023, 0.946, 3.413], [3.215, 5.727, 8.45]], "Si": [[0.471, 2.53, 3.375], [10.225, 1.132, 0.077], [5.233, 0.132, 10.414], [0.264, 10.691, 6.718]], "Y": [[8.562, 6.567, 0.128], [8.082, 8.796, 2.708], [1.961, 7.671, 7.932], [5.977, 3.701, 3.874], [2.888, 11.143, 8.266], [4.84, 6.76, 1.852], [10.929, 9.189, 10.397], [7.594, 6.94, 5.383], [7.554, 4.133, 7.875], [10.333, 4.012, 0.19], [8.429, 0.492, 8.742], [3.216, 9.058, 11.115], [7.178, 9.416, 11.042], [9.552, 5.131, 3.215], [5.209, 0.405, 2.656], [8.733, 10.462, 5.526], [0.945, 7.166, 1.996], [3.863, 3.311, 8.56], [2.399, 5.646, 10.544], [0.621, 2.466, 7.244], [5.216, 6.722, 8.97], [8.497, 1.153, 2.621], [11.061, 7.701, 5.299], [3.078, 1.689, 5.018]]}}, "run_times": ["melt and quench on the learned potential PET-MAD-S 1.6 (with VASP's single points, to correct its pressure), 6 runs (97 to 100 atoms): 6,714 to 12,778 s each on 4 vCPUs (AMD EPYC).", "r²SCAN+rVV10 relaxation in VASP, 6 runs (97 to 100 atoms): 450 to 1,181 s each on 16 vCPUs (AMD EPYC, Intel Xeon).", "r²SCAN response to a field in VASP, 4 runs (97 to 100 atoms): 2,991 to 5,100 s each on 16 vCPUs (AMD EPYC).", "r²SCAN+rVV10 force constants in VASP, 4 runs (97 to 100 atoms): 725 to 1,045 s each on 16 vCPUs (AMD EPYC, Intel Xeon).", "r²SCAN+rVV10 elastic constants in VASP, 6 runs (97 to 100 atoms): 1,091 to 1,874 s each on 16 vCPUs (AMD EPYC).", "HSE06 levels in VASP, 4 runs (97 to 100 atoms): 292 to 646 s each on 16 vCPUs (AMD EPYC).", "r²SCAN optical spectrum in VASP, 4 runs (97 to 100 atoms): 575 to 1,746 s each on 16 vCPUs (AMD EPYC, Intel Xeon)."]}